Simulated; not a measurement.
{"formula": "CsZnVCl6", "space_group": "C2", "property": "Bader charges", "method": {"name": "r²SCAN+U+rVV10 (U = 1 eV on V), with Bader's analysis of the density", "program": "our DFT code", "known_error": "In our tests on over 100 crystals, our DFT code's and VASP's mean charges of an element differed by 0.01 e in the median, and by about 0.3 e at most, in perchlorates, where our DFT code's match a calculation with all the electrons."}, "notes": ["A Bader charge is not an oxidation state: in a salt it's usually smaller, and in an alloy it also counts how the atoms share the space.", "Our own script averages the atoms' charges, and gives any maximum of the density on a bond between two like atoms of a non-metal or metalloid to those atoms.", "The remaining notes are on the crystal's structure and ground state.", "In our tests on five chlorides and bromides, the gap in r²SCAN with a U was up to 1.5 eV too narrow.", "r²SCAN+U+rVV10 can choose the wrong magnetic order, or give one to a crystal that really has none.", "With a U, an order of the d orbitals can distort a crystal far more than it really does."], "caution": "The crystal's structure or ground state is in some doubt; see the notes after the results.", "values": {"mean_charges_e": {"Cs": 0.9, "Zn": 1.24, "V": 1.79, "Cl": -0.65}, "mean_basin_volumes_Å3": {"Cs": 38.6, "Zn": 10.2, "V": 9.3, "Cl": 30.0}}, "structure": {"cell": {"a": 6.295, "b": 10.832, "c": 7.776, "beta": 90.59}, "sites": [["Cs", "2a", 0, 0, 0], ["Zn", "2b", 0, 0.3309, 0.5], ["V", "2b", 0, 0.6671, 0.5], ["Cl", "4c", 0.1252, 0.5015, 0.6798], ["Cl", "4c", 0.1786, 0.8114, 0.6786], ["Cl", "4c", 0.1883, 0.1801, 0.6759]], "relaxed_in": "r²SCAN+U+rVV10 (U = 1 eV on V)", "starting_structure": "a calculated one from the Alexandria database"}, "ground_state": {"method": "r²SCAN+U+rVV10", "program": "our DFT code", "energy_above_hull_meV_per_atom": 46, "magnetic_order": "antiferromagnetic"}, "notes_on_the_results": {"notes": ["The basins leave out 10% of the cell, where the density is under 0.001 electrons per bohr³.", "The remaining notes are on the crystal's structure and ground state.", "The crystal's relaxation began in space group P312 with 9 atoms in the primitive cell, and didn't keep that symmetry."]}, "run_times": {"this_property": ["Our DFT code, r²SCAN+U+rVV10 single point with Bader charges (18 atoms, 72 k-points, spin-polarised): 3.2 min on 16 vCPUs (Intel Xeon)."]}}